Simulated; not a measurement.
{"material": "amorphous La₀.₉Y₀.₁O₁.₅ on Si", "family": "amorphous insulators on silicon, germanium and other cubic channels", "design": {"channel": "Si", "host": "La", "guest": "Y", "share": 0.1, "nitrogen": 0}, "what": "one periodic stack of partly crystallised La₀.₉Y₀.₁O₁.₅ and Si(001), with two interfaces", "formula": "La36Y4O76Si88", "method": "A stack is periodic, with two abrupt interfaces on Si(001), and has no native oxide, interlayer, hydrogen or fixed charge. The insulator has just enough extra anions to take the electrons of the faces' cut bonds. The insulator was melted and quenched between the faces by the learned potential PET-MAD, with every mass set to 25 u, under restraints that keep the channel whole, its back bonds free of anions, the anions apart and the film unpolarised. Then r²SCAN relaxed it for up to about eight steps at one k-point, with the channel's inner planes held, and lined up the two sides by the potentials at their atoms. The insulator's edges are medians over 6 cells of the glass alone, which PET-MAD quenched and r²SCAN relaxed. They are from PBE0 with 1/ε∞ of exact exchange, in one snapshot of PET-MAD's zero-point and 300 K vibrations. The channel's edges are HSE06's at r²SCAN's lattice, with the valence edge raised as spin–orbit coupling raises r²SCAN's. The code is our DFT code, but for the channel's lattice and spin–orbit shift and the glass's ε∞, which are VASP's.", "check_against_measurements": {"summary": "This method failed its check, against internal photoemission from one group on 12 channels and photoemission from seven groups on silicon. Between channels, a change in the insulator's conduction edge over the channel's valence edge was 0.68 eV off (root mean square), where 0.5 was allowed and predicting no change gives 0.70. A change of insulator was 0.69 eV off for electrons, against 0.64, and 0.87 for holes, against 0.92. Without silica, both were about twice as far off as predicting no change. Against internal photoemission, the conduction edges of insulators other than silica lay 0.5 eV too low on silicon, on average, and 0.5 eV too high on germanium. Barriers for holes were 0.7 eV too high on average, and Al₂O₃'s and HfO₂'s on silicon 0.9 to 2.3 eV too high. Nine of the alloy channels weren't compared, SiGe among them. The channel's gap, which the barrier for electrons subtracts, is unchecked, as are the density, the permittivity and the bonds.", "properties": {}}, "caveats": ["The potential feels no long-range field, and it sets where the ions near the interface end up, and so the interface's dipole. Melting eight pairs again in r²SCAN moved their mean barriers by up to 0.7 eV, and the standard errors leave that out.", "A stack has a gap if r²SCAN gives it over 0.3 eV at its one k-point. The others are averaged in, and the mean is unsound if they are the majority.", "By our own rule, a cell is partly crystallised if its cations' strongest Bragg peak is over half a perfect crystal's. Glassy ones have 0.15 to 0.4 of it, and some lie between.", "The hybrid's gaps of these glasses can miss those of real films by about 2 eV either way. Silica's is 9.9 eV against a measured 8.9 (Afanas'ev and Stesmans, 2000)."], "against_photoemission": "This very pair wasn't compared. In the check's AlLaO₃ on Si, the insulator's conduction edge over the channel's valence edge is within 0.1 eV of one group's measured value, and the barrier for holes is 0.36 eV above what follows from that group's gap of the insulator. In the check's LaLuO₃ on Si, the insulator's conduction edge over the channel's valence edge is 0.12 eV below one group's measured value, and the barrier for holes is 0.21 eV above what follows from that group's gap of the insulator. In the check's LaScO₃ on Si, the insulator's conduction edge over the channel's valence edge is 0.18 eV below one group's measured value, and the barrier for holes is within 0.1 eV of what follows from that group's gap of the insulator. This design may miss by another amount.", "this_stack": {"electron_barrier_ev": 1.473, "hole_barrier_ev": 2.535, "r2scan_gap_at_one_k_point_ev": 1.134}, "mean_of_all_stacks": {"electron_barrier_ev": 1.747, "hole_barrier_ev": 2.261, "percent_with_a_gap": 100.0}, "partly_crystallised": true, "strongest_bragg_peak_of_the_cations": 0.546, "mean_atom_of_the_channel_faces": {"bonds_to_insulator_anions": 2.062, "bonds_to_insulator_cations": 0.0, "bonds_along_the_face": 0.0, "share_with_under_four_bonds": 0.0}, "largest_force_left_ev_angstrom": 0.085, "quench_ps": 13.8, "structure_from_learned_potential": {"lattice_angstrom": [[10.88, 0.0, 0.0], [0.0, 10.88, 0.0], [0.0, 0.0, 31.928]], "sites_fractional": [["Si", 0.9759, 0.9835, 0.4283], ["Si", 0.2767, 0.2633, 0.4271], ["Si", 0.0262, 0.5242, 0.4276], ["Si", 0.2486, 0.7209, 0.4174], ["Si", 0.5246, 0.0226, 0.4306], ["Si", 0.7354, 0.2266, 0.4306], ["Si", 0.4751, 0.4799, 0.4297], ["Si", 0.7765, 0.7691, 0.4284], ["Si", 0.1243, 0.3689, 0.3865], ["Si", 0.3838, 0.1244, 0.3845], ["Si", 0.1274, 0.8773, 0.385], ["Si", 0.3826, 0.6091, 0.3781], ["Si", 0.627, 0.3737, 0.3891], ["Si", 0.8688, 0.12, 0.3841], ["Si", 0.6273, 0.8752, 0.3873], ["Si", 0.8788, 0.6255, 0.3852], ["Si", 0.998, 0.2469, 0.3425], ["Si", 0.2524, 0.0022, 0.342], ["Si", 0.0015, 0.7517, 0.3414], ["Si", 0.2446, 0.4923, 0.3396], ["Si", 0.5049, 0.2536, 0.342], ["Si", 0.7472, 0.9966, 0.3409], ["Si", 0.5039, 0.751, 0.3416], ["Si", 0.7491, 0.4988, 0.3436], ["Si", 0.125, 0.125, 0.2982], ["Si", 0.375, 0.375, 0.2982], ["Si", 0.125, 0.625, 0.2982], ["Si", 0.375, 0.875, 0.2982], ["Si", 0.625, 0.125, 0.2982], ["Si", 0.875, 0.375, 0.2982], ["Si", 0.625, 0.625, 0.2982], ["Si", 0.875, 0.875, 0.2982], ["Si", 0.0, 0.0, 0.2556], ["Si", 0.25, 0.25, 0.2556], ["Si", 0.0, 0.5, 0.2556], ["Si", 0.25, 0.75, 0.2556], ["Si", 0.5, 0.0, 0.2556], ["Si", 0.75, 0.25, 0.2556], ["Si", 0.5, 0.5, 0.2556], ["Si", 0.75, 0.75, 0.2556], ["Si", 0.125, 0.375, 0.213], ["Si", 0.375, 0.125, 0.213], ["Si", 0.125, 0.875, 0.213], ["Si", 0.375, 0.625, 0.213], ["Si", 0.625, 0.375, 0.213], ["Si", 0.875, 0.125, 0.213], ["Si", 0.625, 0.875, 0.213], ["Si", 0.875, 0.625, 0.213], ["Si", 0.0, 0.25, 0.1704], ["Si", 0.25, 0.0, 0.1704], ["Si", 0.0, 0.75, 0.1704], ["Si", 0.25, 0.5, 0.1704], ["Si", 0.5, 0.25, 0.1704], ["Si", 0.75, 0.0, 0.1704], ["Si", 0.5, 0.75, 0.1704], ["Si", 0.75, 0.5, 0.1704], ["Si", 0.125, 0.125, 0.1278], ["Si", 0.375, 0.375, 0.1278], ["Si", 0.125, 0.625, 0.1278], ["Si", 0.375, 0.875, 0.1278], ["Si", 0.625, 0.125, 0.1278], ["Si", 0.875, 0.375, 0.1278], ["Si", 0.625, 0.625, 0.1278], ["Si", 0.875, 0.875, 0.1278], ["Si", 0.0016, 0.997, 0.0848], ["Si", 0.2515, 0.2515, 0.0831], ["Si", 0.0029, 0.5019, 0.0846], ["Si", 0.2512, 0.7488, 0.0851], ["Si", 0.4992, 0.9992, 0.0847], ["Si", 0.7507, 0.248, 0.0863], ["Si", 0.4942, 0.5068, 0.0856], ["Si", 0.7506, 0.7508, 0.0827], ["Si", 0.134, 0.3861, 0.0399], ["Si", 0.3739, 0.1211, 0.0403], ["Si", 0.1296, 0.8771, 0.0414], ["Si", 0.3584, 0.614, 0.0418], ["Si", 0.6244, 0.3794, 0.0468], ["Si", 0.8717, 0.1173, 0.0433], ["Si", 0.6162, 0.8709, 0.0399], ["Si", 0.8852, 0.6299, 0.0401], ["Si", 0.9857, 0.2649, 0.0068], ["Si", 0.2693, 0.9774, 0.9955], ["Si", 0.0274, 0.7408, 0.9959], ["Si", 0.1856, 0.5073, 0.9772], ["Si", 0.5203, 0.2387, 0.0044], ["Si", 0.7206, 0.02, 0.9994], ["Si", 0.4645, 0.7566, 0.0008], ["Si", 0.7715, 0.4789, 0.0053], ["La", 0.2187, 0.5898, 0.512], ["Y", 0.7679, 0.8614, 0.6162], ["Y", 0.7436, 0.503, 0.6521], ["O", 0.2306, 0.1942, 0.4698], ["La", 0.9424, 0.3403, 0.7195], ["O", 0.7589, 0.5066, 0.7189], ["La", 0.2785, 0.5411, 0.7055], ["La", 0.601, 0.3396, 0.7354], ["La", 0.1219, 0.4708, 0.8201], ["O", 0.8948, 0.3693, 0.6422], ["O", 0.2105, 0.0344, 0.953], ["O", 0.1153, 0.7904, 0.508], ["O", 0.281, 0.0275, 0.5469], ["O", 0.1624, 0.6927, 0.8552], ["O", 0.1368, 0.9284, 0.6476], ["O", 0.9788, 0.2276, 0.5658], ["La", 0.1026, 0.3907, 0.6048], ["O", 0.368, 0.8654, 0.981], ["O", 0.0001, 0.9367, 0.8675], ["O", 0.7743, 0.8756, 0.7125], ["O", 0.4938, 0.8532, 0.6635], ["O", 0.4421, 0.5628, 0.8775], ["O", 0.3715, 0.3728, 0.4446], ["O", 0.0879, 0.8214, 0.7286], ["Y", 0.415, 0.2841, 0.6431], ["O", 0.2328, 0.2198, 0.6041], ["La", 0.9346, 0.6727, 0.7258], ["O", 0.9285, 0.8302, 0.577], ["La", 0.7761, 0.5224, 0.8058], ["O", 0.4773, 0.2978, 0.9595], ["O", 0.8995, 0.0309, 0.6301], ["O", 0.9933, 0.4978, 0.4767], ["O", 0.3053, 0.5031, 0.7884], ["La", 0.341, 0.2366, 0.5371], ["La", 0.6111, 0.0388, 0.7024], ["O", 0.0858, 0.1886, 0.7004], ["La", 0.955, 0.716, 0.8796], ["O", 0.087, 0.2733, 0.7861], ["La", 0.526, 0.7545, 0.4993], ["O", 0.6493, 0.0011, 0.857], ["O", 0.0876, 0.4523, 0.9435], ["La", 0.4487, 0.0186, 0.819], ["O", 0.5133, 0.6964, 0.9561], ["La", 0.6047, 0.7263, 0.7111], ["O", 0.3226, 0.7581, 0.4599], ["O", 0.7333, 0.7215, 0.4744], ["O", 0.0692, 0.5459, 0.6828], ["La", 0.9231, 0.1797, 0.818], ["O", 0.7284, 0.5103, 0.9576], ["O", 0.567, 0.469, 0.7919], ["La", 0.9604, 0.0104, 0.7006], ["La", 0.0635, 0.7175, 0.6283], ["La", 0.2321, 0.952, 0.4824], ["O", 0.9278, 0.502, 0.8615], ["La", 0.2625, 0.1977, 0.7414], ["O", 0.6288, 0.3699, 0.8873], ["La", 0.2963, 0.8858, 0.6981], ["O", 0.3164, 0.462, 0.6293], ["O", 0.7468, 0.7372, 0.8675], ["O", 0.5665, 0.9365, 0.7656], ["O", 0.7903, 0.1688, 0.7024], ["O", 0.975, 0.5074, 0.7681], ["La", 0.264, 0.2564, 0.9284], ["O", 0.1466, 0.6558, 0.9791], ["La", 0.8954, 0.3834, 0.9185], ["La", 0.9764, 0.0206, 0.931], ["O", 0.6197, 0.3248, 0.6573], ["La", 0.1027, 0.8751, 0.8003], ["O", 0.9376, 0.0069, 0.7791], ["Y", 0.5321, 0.4887, 0.9341], ["O", 0.503, 0.5542, 0.4718], ["O", 0.4661, 0.9671, 0.4735], ["O", 0.3163, 0.4959, 0.9518], ["La", 0.7574, 0.8797, 0.7995], ["O", 0.9277, 0.7406, 0.802], ["O", 0.0689, 0.5948, 0.5696], ["O", 0.6529, 0.0274, 0.6302], ["O", 0.6598, 0.697, 0.782], ["O", 0.0263, 0.0472, 0.4708], ["O", 0.2308, 0.3372, 0.8684], ["O", 0.2662, 0.7083, 0.6555], ["O", 0.5635, 0.5839, 0.66], ["La", 0.9318, 0.7206, 0.5186], ["O", 0.6261, 0.1276, 0.4443], ["La", 0.4693, 0.9835, 0.5997], ["O", 0.8361, 0.6904, 0.65], ["La", 0.7775, 0.2019, 0.6186], ["O", 0.7954, 0.3106, 0.7837], ["O", 0.9726, 0.8018, 0.9533], ["La", 0.4523, 0.6577, 0.8049], ["O", 0.4656, 0.2103, 0.7825], ["O", 0.6246, 0.1359, 0.9877], ["O", 0.4024, 0.0978, 0.6803], ["O", 0.4349, 0.8249, 0.8649], ["O", 0.4916, 0.1898, 0.5844], ["La", 0.62, 0.838, 0.9052], ["La", 0.0917, 0.0498, 0.5924], ["O", 0.8107, 0.2704, 0.471], ["La", 0.01, 0.272, 0.4962], ["O", 0.1438, 0.6209, 0.4349], ["La", 0.3057, 0.7019, 0.9067], ["O", 0.3955, 0.7086, 0.7364], ["O", 0.6029, 0.8203, 0.5736], ["O", 0.0299, 0.2182, 0.9604], ["O", 0.3786, 0.6815, 0.5446], ["O", 0.27, 0.9947, 0.7724], ["O", 0.4336, 0.1692, 0.8801], ["O", 0.8631, 0.1875, 0.8918], ["O", 0.3859, 0.3536, 0.7094], ["La", 0.4261, 0.6526, 0.6137], ["O", 0.1867, 0.3824, 0.5338], ["La", 0.4372, 0.3565, 0.8368], ["La", 0.6345, 0.1699, 0.9054], ["O", 0.8874, 0.8668, 0.4434], ["O", 0.7568, 0.98, 0.9514], ["O", 0.871, 0.3639, 0.9959]]}, "structure_after_r2scan": {"lattice_angstrom": [[10.88, 0.0, 0.0], [0.0, 10.88, 0.0], [0.0, 0.0, 31.928]], "sites_fractional": [["Si", 0.9749, 0.9855, 0.4267], ["Si", 0.276, 0.2666, 0.4264], ["Si", 0.024, 0.5258, 0.4263], ["Si", 0.2465, 0.7232, 0.4172], ["Si", 0.5236, 0.0237, 0.4294], ["Si", 0.734, 0.2269, 0.4281], ["Si", 0.4746, 0.4828, 0.4282], ["Si", 0.7734, 0.7727, 0.4276], ["Si", 0.1228, 0.3701, 0.3859], ["Si", 0.3827, 0.1269, 0.384], ["Si", 0.1262, 0.8787, 0.3845], ["Si", 0.3806, 0.6122, 0.3777], ["Si", 0.6254, 0.375, 0.3882], ["Si", 0.8684, 0.1208, 0.3826], ["Si", 0.6251, 0.8765, 0.3862], ["Si", 0.8758, 0.6275, 0.385], ["Si", 0.9981, 0.2472, 0.3418], ["Si", 0.2524, 0.0027, 0.3417], ["Si", 0.0008, 0.7515, 0.3412], ["Si", 0.2446, 0.493, 0.3394], ["Si", 0.5048, 0.2541, 0.3413], ["Si", 0.7468, 0.9964, 0.3401], ["Si", 0.5033, 0.751, 0.3409], ["Si", 0.7488, 0.4991, 0.343], ["Si", 0.125, 0.125, 0.2982], ["Si", 0.375, 0.375, 0.2982], ["Si", 0.125, 0.625, 0.2982], ["Si", 0.375, 0.875, 0.2982], ["Si", 0.625, 0.125, 0.2982], ["Si", 0.875, 0.375, 0.2982], ["Si", 0.625, 0.625, 0.2982], ["Si", 0.875, 0.875, 0.2982], ["Si", 0.0, 0.0, 0.2556], ["Si", 0.25, 0.25, 0.2556], ["Si", 0.0, 0.5, 0.2556], ["Si", 0.25, 0.75, 0.2556], ["Si", 0.5, 0.0, 0.2556], ["Si", 0.75, 0.25, 0.2556], ["Si", 0.5, 0.5, 0.2556], ["Si", 0.75, 0.75, 0.2556], ["Si", 0.125, 0.375, 0.213], ["Si", 0.375, 0.125, 0.213], ["Si", 0.125, 0.875, 0.213], ["Si", 0.375, 0.625, 0.213], ["Si", 0.625, 0.375, 0.213], ["Si", 0.875, 0.125, 0.213], ["Si", 0.625, 0.875, 0.213], ["Si", 0.875, 0.625, 0.213], ["Si", 0.0, 0.25, 0.1704], ["Si", 0.25, 0.0, 0.1704], ["Si", 0.0, 0.75, 0.1704], ["Si", 0.25, 0.5, 0.1704], ["Si", 0.5, 0.25, 0.1704], ["Si", 0.75, 0.0, 0.1704], ["Si", 0.5, 0.75, 0.1704], ["Si", 0.75, 0.5, 0.1704], ["Si", 0.125, 0.125, 0.1278], ["Si", 0.375, 0.375, 0.1278], ["Si", 0.125, 0.625, 0.1278], ["Si", 0.375, 0.875, 0.1278], ["Si", 0.625, 0.125, 0.1278], ["Si", 0.875, 0.375, 0.1278], ["Si", 0.625, 0.625, 0.1278], ["Si", 0.875, 0.875, 0.1278], ["Si", 0.9989, 0.9998, 0.085], ["Si", 0.2473, 0.2557, 0.0822], ["Si", 0.001, 0.5032, 0.0844], ["Si", 0.252, 0.7474, 0.0857], ["Si", 0.4975, 0.999, 0.0848], ["Si", 0.7508, 0.2476, 0.0858], ["Si", 0.4939, 0.508, 0.0865], ["Si", 0.7486, 0.7519, 0.083], ["Si", 0.1291, 0.3925, 0.0376], ["Si", 0.3681, 0.1196, 0.0412], ["Si", 0.1264, 0.8761, 0.0438], ["Si", 0.3518, 0.605, 0.0427], ["Si", 0.6204, 0.379, 0.0474], ["Si", 0.8706, 0.1169, 0.0414], ["Si", 0.6108, 0.8672, 0.0396], ["Si", 0.8815, 0.6312, 0.0405], ["Si", 0.9809, 0.269, 0.0047], ["Si", 0.2621, 0.9736, 0.9968], ["Si", 0.0253, 0.744, 0.9974], ["Si", 0.1544, 0.5106, 0.9724], ["Si", 0.5145, 0.2364, 0.0059], ["Si", 0.7148, 0.0178, 0.0005], ["Si", 0.4543, 0.7519, 0.0026], ["Si", 0.7662, 0.4805, 0.006], ["La", 0.2095, 0.5913, 0.5118], ["Y", 0.7583, 0.8618, 0.6201], ["Y", 0.7336, 0.5024, 0.6531], ["O", 0.2295, 0.1972, 0.4689], ["La", 0.9374, 0.3377, 0.7186], ["O", 0.7512, 0.5092, 0.7197], ["La", 0.273, 0.5424, 0.7036], ["La", 0.591, 0.3406, 0.737], ["La", 0.1149, 0.4644, 0.8216], ["O", 0.8862, 0.3726, 0.642], ["O", 0.2009, 0.0289, 0.9541], ["O", 0.108, 0.7956, 0.5074], ["O", 0.2765, 0.0295, 0.547], ["O", 0.156, 0.6889, 0.8548], ["O", 0.1285, 0.9299, 0.6472], ["O", 0.9704, 0.2289, 0.5653], ["La", 0.096, 0.3925, 0.6052], ["O", 0.3606, 0.8624, 0.982], ["O", 0.9913, 0.9262, 0.8692], ["O", 0.7595, 0.881, 0.6984], ["O", 0.483, 0.8532, 0.6637], ["O", 0.4347, 0.5544, 0.8799], ["O", 0.3705, 0.3769, 0.4433], ["O", 0.0798, 0.8195, 0.7291], ["Y", 0.4067, 0.2868, 0.644], ["O", 0.2272, 0.2222, 0.6042], ["La", 0.9314, 0.6676, 0.7247], ["O", 0.9164, 0.8294, 0.5782], ["La", 0.7717, 0.5249, 0.8045], ["O", 0.4666, 0.2937, 0.9611], ["O", 0.8926, 0.0313, 0.629], ["O", 0.9916, 0.498, 0.4752], ["O", 0.2998, 0.4922, 0.7906], ["La", 0.335, 0.241, 0.538], ["La", 0.6071, 0.0441, 0.7024], ["O", 0.0807, 0.1863, 0.7002], ["La", 0.9535, 0.7025, 0.8844], ["O", 0.0772, 0.2694, 0.786], ["La", 0.522, 0.7543, 0.5004], ["O", 0.639, 0.9911, 0.86], ["O", 0.0404, 0.4993, 0.9395], ["La", 0.4431, 0.0128, 0.8193], ["O", 0.4982, 0.689, 0.9573], ["La", 0.5961, 0.7306, 0.7123], ["O", 0.3188, 0.76, 0.46], ["O", 0.7297, 0.7275, 0.4739], ["O", 0.0649, 0.543, 0.6816], ["La", 0.9105, 0.179, 0.8168], ["O", 0.7169, 0.5162, 0.9592], ["O", 0.5601, 0.4676, 0.7939], ["La", 0.9533, 0.0092, 0.6998], ["La", 0.0548, 0.7181, 0.6276], ["La", 0.2292, 0.9554, 0.4824], ["O", 0.9159, 0.4922, 0.8594], ["La", 0.2541, 0.199, 0.7439], ["O", 0.6275, 0.3641, 0.8922], ["La", 0.287, 0.8875, 0.6987], ["O", 0.3085, 0.4641, 0.6304], ["O", 0.7448, 0.7308, 0.871], ["O", 0.5724, 0.9424, 0.7667], ["O", 0.7912, 0.1682, 0.7013], ["O", 0.9741, 0.5046, 0.7669], ["La", 0.2615, 0.242, 0.9281], ["O", 0.1479, 0.6623, 0.9817], ["La", 0.8668, 0.3824, 0.9167], ["La", 0.9666, 0.0214, 0.9305], ["O", 0.6123, 0.3235, 0.6594], ["La", 0.0917, 0.8691, 0.8014], ["O", 0.9227, 0.0007, 0.7794], ["Y", 0.5223, 0.4828, 0.9368], ["O", 0.5093, 0.5576, 0.4695], ["O", 0.4649, 0.9662, 0.4719], ["O", 0.2836, 0.4834, 0.9481], ["La", 0.7523, 0.8746, 0.806], ["O", 0.9199, 0.7332, 0.8024], ["O", 0.061, 0.5974, 0.5687], ["O", 0.6449, 0.0309, 0.6294], ["O", 0.6501, 0.6994, 0.7831], ["O", 0.0246, 0.0518, 0.4689], ["O", 0.2217, 0.3246, 0.8685], ["O", 0.258, 0.7121, 0.6551], ["O", 0.5535, 0.5854, 0.6616], ["La", 0.924, 0.7255, 0.5192], ["O", 0.6267, 0.1273, 0.4429], ["La", 0.4603, 0.9908, 0.6014], ["O", 0.8329, 0.682, 0.6495], ["La", 0.772, 0.2031, 0.619], ["O", 0.7846, 0.309, 0.7826], ["O", 0.9699, 0.8048, 0.9547], ["La", 0.4417, 0.6526, 0.8062], ["O", 0.4582, 0.2076, 0.7836], ["O", 0.6193, 0.1348, 0.9886], ["O", 0.3967, 0.098, 0.6788], ["O", 0.428, 0.8173, 0.8652], ["O", 0.4871, 0.1986, 0.5848], ["La", 0.6126, 0.8274, 0.9084], ["La", 0.0832, 0.0511, 0.5921], ["O", 0.8098, 0.2751, 0.4677], ["La", 0.0044, 0.2741, 0.4959], ["O", 0.1427, 0.6211, 0.4332], ["La", 0.298, 0.6971, 0.9078], ["O", 0.3863, 0.7104, 0.7382], ["O", 0.5884, 0.8179, 0.5752], ["O", 0.027, 0.2306, 0.9573], ["O", 0.3762, 0.6684, 0.5439], ["O", 0.2625, 0.9933, 0.7739], ["O", 0.4276, 0.1608, 0.8805], ["O", 0.8508, 0.1808, 0.8908], ["O", 0.3767, 0.3525, 0.7103], ["La", 0.4232, 0.6625, 0.6139], ["O", 0.1796, 0.3847, 0.5336], ["La", 0.4313, 0.3522, 0.8387], ["La", 0.6264, 0.1592, 0.9074], ["O", 0.8837, 0.8714, 0.4417], ["O", 0.7481, 0.9782, 0.9518], ["O", 0.8624, 0.3645, 0.9946]]}, "definitions": "The barrier for holes is the channel's valence edge less the insulator's, and that for electrons is the insulator's conduction edge less the channel's. By our own rule, the glass's valence edge passes over one filled level for every 20 anions, which in oxides usually puts it 0.2 to 0.7 eV under the highest, and with nitrogen can put it further. Its conduction edge passes over up to as many empty levels that are spread over fewer than ten atoms.", "run_times": ["r²SCAN and HSE06 on the channel's crystal in our DFT code (8 atoms): 26 s on 16 vCPUs (Intel Xeon).", "melt, quench and vibrations of the glass with PET-MAD, 6 runs (95 atoms): 1,788 to 1,852 s each on 4 vCPUs (AMD EPYC).", "r²SCAN relaxation of the glass in our DFT code, 6 runs (95 atoms): 297 to 774 s each on 16 vCPUs (AMD EPYC, Intel Xeon).", "levels of the glass in our DFT code, once with HSE06 and twice with dielectric-dependent PBE0, 6 runs (95 atoms): 332 to 578 s each on 16 vCPUs (AMD EPYC, Intel Xeon).", "melt and quench of the insulator on the channel with PET-MAD, 10 runs (204 atoms): 980 to 2,037 s each on 16 vCPUs (AMD EPYC).", "r²SCAN relaxation of the stack in our DFT code, 10 runs (204 atoms): 153 to 421 s each on 16 vCPUs (AMD EPYC, Intel Xeon)."]}